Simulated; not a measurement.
{"material": "amorphous Zr₀.₆Nb₀.₄O₂.₂ on 4H-SiC", "family": "amorphous insulators on GaN and silicon carbide", "design": {"channel": "4H-SiC", "host": "Zr", "guest": "Nb", "share": 0.4, "nitrogen": 0}, "what": "one cell of amorphous Zr₀.₆Nb₀.₄O₂.₂", "formula": "Nb12Zr18O66", "method": "Quenched from the melt with the learned potential PET-MAD, which also gave the vibrations, and relaxed with its cell in r²SCAN (our DFT code). The gap with vibrations is from one snapshot, so its difference from the gap at rest is noisy. A gap is at Γ. It passes over one filled level for every 20 anions, and up to as many empty ones that are spread over fewer than ten atoms. The optical permittivity is from r²SCAN in VASP.", "check_against_measurements": {"summary": "Barriers for holes were compared with 18 photoemission values from three groups, mostly of simple oxides on GaN. A change of insulator within one group's values was 0.63 eV off, against 1.03 eV for predicting no change, but among the metal oxides alone it was hardly better than predicting no change. Barriers for electrons failed the same check (1.6 eV off, no better than no change), and oxynitrides, the interface's own dipole and the other properties are unchecked.", "properties": {"barrier for holes": {"bar": "missed, with an error in a change of 0.63 eV, where 0.5 was allowed and predicting no change gives 1.03", "least_change_taken_as_resolved": "0.65 eV"}}, "failed": {"barrier for electrons": "an error in a change of 1.63 eV, against a bar of 0.50 and 1.60 for predicting no change"}}, "known_limit": "Against 12 measured cases on GaN and SiC, ten of this method's conduction edges were within about 0.8 eV, as often high as low. MgO's was about 3 eV too low, and that of an oxide of Al and Ti 1.5 eV too high. So a change in the barrier for electrons between insulators was no better than predicting none.", "caveats": ["By our own rule, a cell is partly crystallised if its cations' strongest Bragg peak is over half a perfect crystal's. Glassy ones have 0.15 to 0.4 of it, and some lie between.", "The hybrid's gaps of these glasses can miss those of real films by about 2 eV either way. Silica's is 9.9 eV against a measured 8.9 (Afanas'ev and Stesmans, 2000), and MgO's barriers on GaN are 2.3 eV for holes and 0.1 for electrons, against a measured 1.2 and 2.8 (Supardan and colleagues, 2019)."], "quench_ps": 14.7, "partly_crystallised": false, "density_g_cm3": 4.534, "optical_permittivity_zz": 4.168, "gap_ev": {"r2scan": 3.535, "hse06": 4.586, "dielectric_dependent_pbe0": 5.261, "dielectric_dependent_pbe0_with_vibrations": 4.847}, "cations": {"Nb": {"anions_around": 5.917, "median_bond_angstrom": 1.981}, "Zr": {"anions_around": 6.222, "median_bond_angstrom": 2.128}}, "largest_force_left_ev_angstrom": 0.032, "structure_from_learned_potential": {"lattice_angstrom": [[11.222, 0.0, 0.0], [0.0, 11.222, 0.0], [0.0, 0.0, 11.222]], "sites_fractional": [["O", 0.1929, 0.2212, 0.1478], ["Nb", 0.9804, 0.4211, 0.4851], ["O", 0.6528, 0.826, 0.5834], ["O", 0.3567, 0.6471, 0.2476], ["Zr", 0.1945, 0.1804, 0.4619], ["O", 0.8678, 0.6578, 0.1421], ["O", 0.535, 0.8081, 0.797], ["Zr", 0.7358, 0.6509, 0.5111], ["O", 0.8941, 0.1062, 0.7843], ["O", 0.8614, 0.8848, 0.0349], ["O", 0.6784, 0.998, 0.7365], ["O", 0.1651, 0.5214, 0.2252], ["O", 0.7745, 0.3226, 0.7047], ["O", 0.4693, 0.8887, 0.2656], ["Nb", 0.9579, 0.9863, 0.9286], ["Zr", 0.7417, 0.4868, 0.7877], ["O", 0.2553, 0.1702, 0.8165], ["O", 0.0713, 0.4014, 0.6169], ["Zr", 0.6562, 0.0149, 0.5423], ["O", 0.5004, 0.1306, 0.2026], ["O", 0.8881, 0.8841, 0.7919], ["O", 0.4859, 0.3956, 0.236], ["Zr", 0.4502, 0.8645, 0.9537], ["Zr", 0.8467, 0.1398, 0.3503], ["Zr", 0.9849, 0.0232, 0.6347], ["O", 0.3159, 0.4089, 0.7515], ["O", 0.4745, 0.7695, 0.452], ["O", 0.6977, 0.1882, 0.9214], ["O", 0.491, 0.0311, 0.4578], ["O", 0.6065, 0.4813, 0.8955], ["O", 0.3794, 0.4712, 0.0363], ["O", 0.7313, 0.6541, 0.6936], ["Zr", 0.4153, 0.4477, 0.6043], ["Nb", 0.5036, 0.2671, 0.3247], ["O", 0.9381, 0.4709, 0.3048], ["Zr", 0.6898, 0.3358, 0.5369], ["O", 0.7236, 0.7125, 0.924], ["O", 0.8241, 0.4951, 0.5341], ["Zr", 0.6299, 0.9951, 0.2059], ["O", 0.0214, 0.068, 0.3844], ["O", 0.0729, 0.579, 0.4396], ["O", 0.3564, 0.0202, 0.0163], ["O", 0.2542, 0.968, 0.2753], ["O", 0.234, 0.005, 0.4839], ["Zr", 0.079, 0.3448, 0.2096], ["O", 0.2885, 0.29, 0.5695], ["O", 0.5994, 0.4629, 0.6375], ["O", 0.7174, 0.9991, 0.37], ["Zr", 0.5313, 0.7102, 0.2785], ["Nb", 0.998, 0.471, 0.9158], ["Zr", 0.3155, 0.0998, 0.1787], ["O", 0.9151, 0.5653, 0.8116], ["O", 0.3376, 0.2045, 0.342], ["O", 0.8723, 0.2865, 0.4694], ["O", 0.5032, 0.3411, 0.4793], ["Nb", 0.75, 0.7638, 0.0787], ["Zr", 0.823, 0.2679, 0.0673], ["O", 0.9302, 0.1256, 0.0017], ["Nb", 0.2291, 0.6169, 0.3709], ["O", 0.7586, 0.1108, 0.1765], ["Zr", 0.1015, 0.9021, 0.3899], ["Nb", 0.2262, 0.0176, 0.8854], ["O", 0.9285, 0.2432, 0.2265], ["O", 0.8314, 0.0678, 0.5494], ["Zr", 0.2713, 0.5925, 0.0787], ["Nb", 0.3776, 0.9161, 0.4177], ["O", 0.2452, 0.777, 0.4288], ["Nb", 0.9552, 0.6364, 0.287], ["Nb", 0.7382, 0.1614, 0.7702], ["Zr", 0.5601, 0.4698, 0.0637], ["O", 0.978, 0.3956, 0.074], ["O", 0.1118, 0.9681, 0.0062], ["O", 0.6182, 0.6025, 0.396], ["O", 0.0842, 0.3509, 0.8404], ["Nb", 0.195, 0.2998, 0.7209], ["O", 0.0211, 0.8777, 0.5422], ["O", 0.4092, 0.6264, 0.6547], ["Zr", 0.7275, 0.8166, 0.7744], ["O", 0.6712, 0.2389, 0.3727], ["O", 0.6076, 0.9012, 0.0408], ["O", 0.3764, 0.8895, 0.6079], ["O", 0.1209, 0.5708, 0.9791], ["Nb", 0.4783, 0.7716, 0.6343], ["O", 0.8608, 0.7113, 0.3978], ["O", 0.6827, 0.356, 0.118], ["O", 0.8355, 0.389, 0.919], ["O", 0.3639, 0.7368, 0.0211], ["O", 0.6287, 0.1818, 0.6191], ["O", 0.6037, 0.6337, 0.1243], ["O", 0.0772, 0.7536, 0.2739], ["O", 0.0997, 0.1649, 0.6195], ["O", 0.0858, 0.9931, 0.791], ["O", 0.3183, 0.521, 0.4642], ["O", 0.0979, 0.3204, 0.3918], ["O", 0.3164, 0.899, 0.8277], ["O", 0.6874, 0.813, 0.234]]}, "structure_after_r2scan": {"lattice_angstrom": [[10.992, -0.262, 0.218], [-0.262, 11.145, 0.03], [0.218, 0.03, 11.409]], "sites_fractional": [["O", 0.1966, 0.2407, 0.1422], ["Nb", 0.9766, 0.4176, 0.4891], ["O", 0.639, 0.8071, 0.6062], ["O", 0.3518, 0.65, 0.2471], ["Zr", 0.1867, 0.1815, 0.4498], ["O", 0.8574, 0.6646, 0.155], ["O", 0.5385, 0.7788, 0.8169], ["Zr", 0.7002, 0.6243, 0.5367], ["O", 0.9059, 0.108, 0.7938], ["O", 0.8784, 0.8888, 0.0396], ["O", 0.6572, 0.9844, 0.7586], ["O", 0.1543, 0.5333, 0.2225], ["O", 0.7573, 0.3104, 0.7072], ["O", 0.4514, 0.8804, 0.2623], ["Nb", 0.9724, 0.9935, 0.9297], ["Zr", 0.7585, 0.4741, 0.7913], ["O", 0.2747, 0.1668, 0.7903], ["O", 0.0633, 0.3951, 0.6185], ["Zr", 0.6391, 0.0015, 0.5464], ["O", 0.4956, 0.1365, 0.1874], ["O", 0.8939, 0.8879, 0.7931], ["O", 0.4855, 0.399, 0.2389], ["Zr", 0.4682, 0.8748, 0.9586], ["Zr", 0.8486, 0.1439, 0.3483], ["Zr", 0.9822, 0.0069, 0.6439], ["O", 0.321, 0.4143, 0.7282], ["O", 0.4691, 0.7878, 0.4602], ["O", 0.7051, 0.1705, 0.9218], ["O", 0.5158, 0.0503, 0.4021], ["O", 0.6232, 0.4831, 0.9025], ["O", 0.3855, 0.4782, 0.0382], ["O", 0.7534, 0.6454, 0.7059], ["Zr", 0.4116, 0.4595, 0.577], ["Nb", 0.5061, 0.2635, 0.3164], ["O", 0.9214, 0.4638, 0.309], ["Zr", 0.6828, 0.3223, 0.5375], ["O", 0.7279, 0.7233, 0.9381], ["O", 0.8173, 0.4812, 0.5382], ["Zr", 0.6188, 0.9976, 0.2356], ["O", 0.0217, 0.0747, 0.3881], ["O", 0.056, 0.5781, 0.4416], ["O", 0.3684, 0.0267, 0.9923], ["O", 0.2344, 0.9833, 0.2592], ["O", 0.2404, 0.0065, 0.4793], ["Zr", 0.0766, 0.3548, 0.2063], ["O", 0.2794, 0.3036, 0.5492], ["O", 0.5993, 0.4725, 0.6232], ["O", 0.7322, 0.9971, 0.3845], ["Zr", 0.5262, 0.7062, 0.2929], ["Nb", 0.0109, 0.4623, 0.9148], ["Zr", 0.3076, 0.1083, 0.1595], ["O", 0.9318, 0.5595, 0.8167], ["O", 0.3329, 0.2036, 0.3324], ["O", 0.8678, 0.2713, 0.4797], ["O", 0.5013, 0.3324, 0.4756], ["Nb", 0.7488, 0.7756, 0.0892], ["Zr", 0.82, 0.259, 0.0652], ["O", 0.9438, 0.1286, 0.0053], ["Nb", 0.2154, 0.6268, 0.365], ["O", 0.7547, 0.1059, 0.1804], ["Zr", 0.0988, 0.9053, 0.3837], ["Nb", 0.2515, 0.0148, 0.8571], ["O", 0.9295, 0.2404, 0.2194], ["O", 0.8181, 0.042, 0.5896], ["Zr", 0.2765, 0.5992, 0.0785], ["Nb", 0.3857, 0.9258, 0.4167], ["O", 0.2421, 0.7874, 0.4197], ["Nb", 0.9306, 0.6304, 0.2984], ["Nb", 0.7417, 0.1423, 0.7708], ["Zr", 0.5653, 0.4724, 0.0687], ["O", 0.9725, 0.4022, 0.0742], ["O", 0.1361, 0.9926, 0.9912], ["O", 0.5755, 0.5919, 0.4175], ["O", 0.0991, 0.342, 0.8394], ["Nb", 0.1956, 0.2966, 0.7065], ["O", 0.0178, 0.8735, 0.5375], ["O", 0.4071, 0.6462, 0.6453], ["Zr", 0.7324, 0.806, 0.7796], ["O", 0.676, 0.2438, 0.3655], ["O", 0.6131, 0.9034, 0.0594], ["O", 0.4441, 0.9515, 0.5913], ["O", 0.1343, 0.5673, 0.9757], ["Nb", 0.4618, 0.798, 0.6686], ["O", 0.8243, 0.6879, 0.4088], ["O", 0.6822, 0.3516, 0.1151], ["O", 0.8471, 0.371, 0.9106], ["O", 0.3595, 0.7549, 0.0247], ["O", 0.6213, 0.1637, 0.6161], ["O", 0.6025, 0.6364, 0.1364], ["O", 0.061, 0.7524, 0.2861], ["O", 0.1026, 0.158, 0.6177], ["O", 0.1037, 0.9795, 0.7835], ["O", 0.3022, 0.535, 0.4582], ["O", 0.0939, 0.3266, 0.3866], ["O", 0.3487, 0.8899, 0.7986], ["O", 0.6814, 0.8182, 0.2486]]}, "run_times": ["r²SCAN and HSE06 on the channel's crystal in our DFT code (8 atoms): 8 s on 16 vCPUs (Intel Xeon).", "melt, quench and vibrations of the glass with PET-MAD, 6 runs (96 atoms): 1,374 to 2,342 s each on 4 vCPUs (AMD EPYC).", "r²SCAN relaxation of the glass in our DFT code, 6 runs (96 atoms): 196 to 757 s each on 16 vCPUs (Intel Xeon).", "levels of the glass in our DFT code, once with HSE06 and twice with dielectric-dependent PBE0, 6 runs (96 atoms): 239 to 352 s each on 16 vCPUs (AMD EPYC, Intel Xeon).", "melt and quench of the insulator on the channel with PET-MAD, 10 runs (276 atoms): 1,049 to 2,522 s each on 16 vCPUs (AMD EPYC, Intel Xeon).", "r²SCAN relaxation of the stack in our DFT code, 10 runs (372 atoms): 208 to 604 s each on 16 vCPUs (Intel Xeon)."]}